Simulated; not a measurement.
{"formula": "CsTl5Br6", "space_group": "C2/m", "property": "Bader charges", "method": {"name": "r²SCAN+rVV10, with Bader's analysis of the density", "program": "our DFT code", "known_error": "In our tests on over 100 crystals, our DFT code's and VASP's mean charges of an element differed by 0.01 e in the median, and by about 0.3 e at most, in perchlorates, where our DFT code's match a calculation with all the electrons."}, "notes": ["A Bader charge is not an oxidation state: in a salt it's usually smaller, and in an alloy it also counts how the atoms share the space.", "Our own script averages the atoms' charges, and gives any maximum of the density on a bond between two like atoms of a non-metal or metalloid to those atoms.", "The values leave out spin–orbit coupling.", "The remaining notes are on the crystal's structure and ground state.", "Without spin–orbit coupling, the gap in r²SCAN+rVV10 of a halide of Tl or Pb is typically about 10% too narrow.", "With spin–orbit coupling a gap in r²SCAN+rVV10 is usually too narrow, so it needn't be nearer the real one than the gap without."], "structure": {"cell": {"a": 8.245, "b": 14.091, "c": 8.209, "beta": 109.13}, "sites": [["Cs", "2a", 0, 0, 0], ["Tl", "2d", 0, 0.5, 0.5], ["Tl", "4g", 0, 0.3306, 0], ["Tl", "4h", 0, 0.1604, 0.5], ["Br", "4i", 0.2725, 0, 0.7551], ["Br", "8j", 0.2358, 0.3249, 0.7364]], "relaxed_in": "r²SCAN+rVV10", "starting_structure": "a calculated one from the Alexandria database"}, "values": {"mean_charges_e": {"Cs": 0.83, "Tl": 0.67, "Br": -0.7}, "mean_basin_volumes_Å3": {"Cs": 38.6, "Tl": 33.6, "Br": 40.5}}, "ground_state": {"method": "r²SCAN+rVV10", "program": "our DFT code", "energy_above_hull_meV_per_atom": 41, "magnetic_order": "none"}, "run_times": {"this_property": ["Our DFT code, r²SCAN+rVV10 single point with Bader charges (12 atoms, 100 k-points): 22 s on 16 vCPUs (Intel Xeon)."]}}